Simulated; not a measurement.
{"series": "The resistivity of foreign atoms between the sites of ZrSi2", "what_changes": "the foreign element", "about": "These values are gathered from the members' own records, and the series may have further members that aren't given here. A pair of members is compared in the methods that have both. The methods disagree on it if two put it in opposite orders, each by more than any stated margin, and it's otherwise too close to tell if one is within that margin. Signs are counted likewise. A percentage is null where the mean size is within the margin. Agreement between methods doesn't show that they're right.", "quantities": [{"quantity": "the added resistivity in the dilute limit, in µΩ·cm per at.%, as a mean over directions", "methods_and_checks": ["The cold residual resistivity of a lone relaxed defect, by plane-wave PAW DFT, with no spin–orbit coupling. This method passed its lab check on elemental metals. The main method differed from the measured residual resistivities of 67 solutes and vacancies, in 12 elemental metals, by 30% on average, where our limit for passing is 35%. The 6 vacancies were off by a factor of 1.6 on average (5 too high), and the 12 solutes in cobalt by a factor of 1.6 on average (11 too low). The worst was a magnetic solute, too low by a factor of 4.9 in r²SCAN, but within a quarter in three other functionals. The main method differed from 6 less certain values, among them Ru's only two, by a factor of 2.3 on average. We found no measurement for Rh, Ir or a compound."], "members": [{"member": "H", "r²SCAN": 4.31, "PBEsol": 3.76, "RPBE": 4.08, "LAK": 4.85}, {"member": "B as an extra atom that has pushed Si off its site", "note": "A host atom has moved 1.70 Å from its site, so the method is less reliable for it. ", "r²SCAN": 36.7, "PBEsol": 32.5, "RPBE": 34.5, "LAK": 39.6}, {"member": "C", "r²SCAN": 42.1, "PBEsol": 40.0, "RPBE": 41.2, "LAK": 42.5}, {"member": "N", "note": "Another form lies within 0.04 eV, and may be the real one.", "r²SCAN": 35.2, "PBEsol": 32.5, "RPBE": 33.9, "LAK": 37.3}, {"member": "O", "r²SCAN": 30.3, "PBEsol": 27.8, "RPBE": 28.6, "LAK": 32.2}, {"member": "F", "note": "A host atom has moved 0.68 Å from its site, so the name says only how the defect began, and the method is less reliable for it.", "r²SCAN": 29.4, "PBEsol": 26.3, "RPBE": 28.8, "LAK": 31.5}, {"member": "P begun between the sites, with a host atom displaced", "note": "A host atom has moved 1.99 Å from its site, so the name says only how the defect began, and the method is less reliable for it.", "r²SCAN": 63.0, "PBEsol": 55.8, "RPBE": 65.8, "LAK": 69.4}, {"member": "Cl begun between the sites, with a host atom displaced", "note": "A host atom has moved 2.08 Å from its site, so the name says only how the defect began, and the method is less reliable for it. Another form lies within 0.04 eV, and may be the real one.", "r²SCAN": 67.1, "PBEsol": 60.3, "RPBE": 62.6, "LAK": 70.7}], "agreement": {"margin": 0.1, "all methods": {"on_each_member's_sign": {"agree": 8, "disagree": 0}, "on_each_pair's_order": {"agree": 25, "disagree": 2, "too_close_to_tell": 1}}, "PBEsol against r²SCAN": {"on_each_member's_sign": {"agree": 8, "disagree": 0}, "on_each_pair's_order": {"agree": 27, "disagree": 0, "too_close_to_tell": 1}, "mean_difference": -3.64, "mean_absolute_difference_as_percent_of_the_mean_size": 9.5, "mean_absolute_difference_in_changes_between_members_as_percent_of_their_mean_size": 11.7}, "RPBE against r²SCAN": {"on_each_member's_sign": {"agree": 8, "disagree": 0}, "on_each_pair's_order": {"agree": 26, "disagree": 2}, "mean_difference": -1.08, "mean_absolute_difference_as_percent_of_the_mean_size": 4.6, "mean_absolute_difference_in_changes_between_members_as_percent_of_their_mean_size": 10.0}, "LAK against r²SCAN": {"on_each_member's_sign": {"agree": 8, "disagree": 0}, "on_each_pair's_order": {"agree": 28, "disagree": 0}, "mean_difference": 2.49, "mean_absolute_difference_as_percent_of_the_mean_size": 6.5, "mean_absolute_difference_in_changes_between_members_as_percent_of_their_mean_size": 9.4}}}]}